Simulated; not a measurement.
{"formula": "La4NiSn3", "space_group": "Pmm2", "property": "relaxed structure and formation energy", "method": {"name": "r²SCAN", "program": "dft", "known_error": "On alloys and other crystals with few anions or none in our tests, it missed measured formation enthalpies by 0.05 eV per atom and volumes by 1.5% on average. Its competing phases and elements may have used any of our builds. Put on one zero, their energies agreed within 0.13 meV per atom in nine of ten, but about one magnetic run in fifty ended in another state."}, "notes": ["The values with spin–orbit coupling rest on a further run, with no atom moved and the spins started along c. All the others leave it out.", "The hull is built from a list of measured and predicted phases of these elements, in the same method. Most of those were relaxed by a learned potential and then loosely by DFT, which in a few left the potential's cell as it was.", "In our tests the cohesive energies of 22 transition metals missed by 0.4 eV per atom on average, and a compound carries its elements' errors in proportion.", "The states at the Fermi level are averaged over about 0.1 eV.", "A label such as La1 counts that element's sites, in the structure's order.", "The formation energy is relative to double hcp La, ferromagnetic fcc Ni and grey Sn.", "Our list of phases has no other structure of this formula, so none was compared.", "r²SCAN puts grey tin, the reference for Sn, about 0.1 eV per atom too far below white tin, the metal (against the real difference in Mehl et al., arXiv:2010.07168). So a metal's formation energy can be about 0.1 eV too high for each Sn atom, as our fit to measured intermetallics also finds, with a wide scatter. That changes its energy above the hull only where elemental Sn is a competing phase."], "caution": "Some of these results are doubtful; see the notes after them.", "values": {"formation_energy_eV_per_atom": -0.691, "energy_above_hull_meV_per_atom": 135, "cohesive_energy_eV_per_atom": 4.46, "band_gap_eV": 0.0, "states_at_fermi_level_per_eV_per_atom": 0.76, "unenhanced_sommerfeld_coefficient_mJ_per_K2_per_mol_of_atoms": 1.8, "density_g_per_cm3": 6.65, "volume_Å3_per_atom": 30.29, "magnetic_order": "ferrimagnetic", "kind_of_order_is_decided_in_this_method": false, "net_moment_μB_per_formula_unit": 0.02, "formation_energy_with_spin_orbit_eV_per_atom": -0.695, "band_gap_with_spin_orbit_eV": 0.0, "states_at_fermi_level_with_spin_orbit_per_eV_per_atom": 0.77, "dimensions_of_bonding": 3, "is_polar": true, "nearest_neighbours_Å": {"Ni–Sn": 2.72, "Sn–Sn": 3.03, "La–Ni": 3.15, "La–Sn": 3.23}, "neighbours": {"La1": "1 Ni at 3.16 Å, 6 Sn (4 at 3.35 and 2 at 3.69 Å) and 4 La at 4.01 Å", "La2": "2 Ni at 3.15 Å, 5 Sn (4 at 3.29 and 1 at 3.40 Å) and 2 La at 3.70 Å", "La3": "7 Sn (4 at 3.30, 1 at 3.37 and 2 at 3.52 Å)", "La4": "3 Sn (1 at 3.23 and 2 at 3.27 Å), 4 Ni at 3.33 Å and 6 La (2 at 3.70 and 4 at 4.01 Å)", "Ni": "2 Sn at 2.72 Å (112° apart) and 7 La (2 at 3.15, 1 at 3.16 and 4 at 3.33 Å)", "Sn1 and Sn3": "2 Sn at 3.03 Å and 7 La at 3.23 to 3.69 Å", "Sn2": "2 Ni at 2.72 Å (112° apart) and 7 La (2 at 3.27, 4 at 3.29 and 1 at 3.37 Å)"}, "lowest_mixture_of_other_formulas": [{"formula": "La4Sn3", "space_group": "I-43d", "share_of_atoms": 0.78, "formation_energy_eV_per_atom": -0.931, "structure_is_by_analogy": true}, {"formula": "LaNi5", "space_group": "P6/mmm", "share_of_atoms": 0.13, "formation_energy_eV_per_atom": -0.235, "structure_is_from": "the Materials Project"}, {"formula": "La4Ni2Sn5", "space_group": "C2/m", "share_of_atoms": 0.09, "formation_energy_eV_per_atom": -0.776, "structure_is_by_analogy": true}], "energy_above_that_mixture_meV_per_atom": 135}, "structure": {"cell": {"a": 4.526, "b": 4.626, "c": 11.571}, "sites": [["La", "1a", 0, 0, 0], ["La", "1b", 0, 0.5, 0.4576], ["La", "1c", 0.5, 0, 0.6957], ["La", "1d", 0.5, 0.5, 0.2044], ["Ni", "1a", 0, 0, 0.2732], ["Sn", "1b", 0, 0.5, 0.7512], ["Sn", "1c", 0.5, 0, 0.4041], ["Sn", "1d", 0.5, 0.5, 0.9249]], "relaxed_in": "r²SCAN", "before_relaxation": {"source": "a guess, made by putting other elements into a known structure and scaling its cell", "space_group": "Pmm2", "cell": {"a": 4.292, "b": 4.708, "c": 11.812}, "sites": [["La", "1a", 0, 0, 0], ["La", "1b", 0, 0.5, 0.4917], ["La", "1c", 0.5, 0, 0.7112], ["La", "1d", 0.5, 0.5, 0.2171], ["Ni", "1a", 0, 0, 0.304], ["Sn", "1b", 0, 0.5, 0.7891], ["Sn", "1c", 0.5, 0, 0.4136], ["Sn", "1d", 0.5, 0.5, 0.9228]]}}, "notes_on_the_results": {"notes": ["DFT reaches this structure both by itself and after a learned potential has taken the relaxation's first steps. No distortion of lower symmetry was looked for, except any that an order of spins or orbitals brings, so the crystal may be unstable against one.", "The crystal's relaxation moved far from the starting structure.", "The magnetic order is undecided, since the lowest states are too close to rank with confidence. DFT often gives a metal weak moments that the real one lacks, so this one's may not be real."]}, "run_times": {"relaxation_and_ground_state": ["The learned potential PET-OMat, first guess at the structure, which DFT may not use (8 atoms): 7 s on 4 vCPUs (AMD EPYC).", "r²SCAN single point, 22 runs (8 atoms): from 19 s (128 k-points, light settings) to 2.2 min (128 k-points, spin-polarised, light settings) on 4 vCPUs (Intel Xeon), summing to 28 min.", "r²SCAN single point, 3 runs (spin-polarised): from 55 s (16 atoms, 64 k-points, light settings) to 91 s (8 atoms, 384 k-points) on 16 vCPUs (Intel Xeon), summing to 3.6 min.", "r²SCAN relaxation, 6 runs (8 atoms): from 23 s (168 k-points, 5 steps) to 3.5 min (72 k-points, spin-polarised, 9 steps) on 16 vCPUs (Intel Xeon), summing to 9.0 min.", "r²SCAN single point with band energies (8 atoms, 384 k-points, bands at 158 k-points, spin-polarised): 2.0 min on 16 vCPUs (Intel Xeon).", "r²SCAN single point with density of states (8 atoms, 96 k-points, 768-point k-mesh for the density of states, spin-polarised): 47 s on 16 vCPUs (Intel Xeon).", "r²SCAN+SOC single point with density of states (8 atoms, 96 k-points, 768-point k-mesh for the density of states): 3.0 min on 16 vCPUs (Intel Xeon).", "Together these used 6.8 vCPU-hours."]}}